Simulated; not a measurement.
{"formula": "BaCe(PO4)2", "space_group": "C2/c", "property": "relaxed structure and formation energy", "method": {"name": "r²SCAN", "program": "dft", "known_error": "On oxides and halides in our tests, it missed measured formation enthalpies by 0.07 eV per atom and volumes by 1% on average. Its competing phases and elements may have used any of our builds. Put on one zero, their energies agreed within 0.13 meV per atom in nine of ten, but about one magnetic run in fifty ended in another state."}, "notes": ["A learned potential took the relaxation's first steps, and DFT finished it. No distortion of lower symmetry was looked for, except any that an order of spins or orbitals brings, so the crystal may be unstable against one.", "The hull is built from a list of measured and predicted phases of these elements, in the same method. Most of those were relaxed by a learned potential and then loosely by DFT, which in a few left the potential's cell as it was.", "A label such as O1 counts that element's sites, in the structure's order.", "The formation energy is relative to bcc Ba, fcc Ce, black P (measured enthalpies usually start from red P or else from white P, which lies higher) and O₂ molecules.", "Our list of phases has no other structure of this formula, so none was compared.", "The gap in r²SCAN is typically 20 to 30% too narrow, by our tests."], "structure": {"cell": {"a": 12.681, "b": 5.389, "c": 9.484, "beta": 102.26}, "sites": [["Ba", "4c", 0.25, 0.25, 0], ["Ce", "4e", 0, 0.175, 0.25], ["P", "8f", 0.0892, 0.2647, 0.6098], ["O", "8f", 0.0294, 0.1845, 0.9093], ["O", "8f", 0.108, 0.479, 0.1816], ["O", "8f", 0.1238, 0.2803, 0.4637], ["O", "8f", 0.1533, 0.0582, 0.7044]], "relaxed_in": "r²SCAN", "before_relaxation": {"source": "a guess, made by putting other elements into another crystal's structure, and relaxing or resizing it with learned potentials", "space_group": "C2/c", "cell": {"a": 12.749, "b": 5.38, "c": 9.474, "beta": 101.94}, "sites": [["Ba", "4c", 0.25, 0.25, 0], ["Ce", "4e", 0, 0.1736, 0.25], ["P", "8f", 0.0879, 0.2669, 0.6081], ["O", "8f", 0.0297, 0.1871, 0.9103], ["O", "8f", 0.1074, 0.4772, 0.1809], ["O", "8f", 0.1223, 0.2855, 0.4621], ["O", "8f", 0.1513, 0.0597, 0.7015]]}}, "values": {"formation_energy_eV_per_atom": -3.076, "energy_above_hull_meV_per_atom": 0, "cohesive_energy_eV_per_atom": 6.03, "band_gap_eV": 1.74, "gap_is_direct": true, "least_direct_gap_eV": 1.74, "density_g_per_cm3": 4.9, "volume_Å3_per_atom": 13.2, "magnetic_order": "none", "dimensions_of_bonding": 3, "is_polar": false, "nearest_neighbours_Å": {"P–O": 1.54, "Ce–O": 2.31, "Ba–O": 2.77}, "neighbours": {"Ba": "12 O at 2.77 to 3.26 Å [2 more O at 3.49 Å]", "Ce": "8 O at 2.31 to 2.44 Å", "P": "4 O (3 at 1.54 and 1 at 1.55 Å)", "O1 and O2": "1 P at 1.54 Å, 1 Ce at 2.31 to 2.44 Å and 1 Ba at 2.77 to 3.01 Å", "O3 and O4": "1 P at 1.54 to 1.55 Å, 1 Ce at 2.35 to 2.43 Å and 2 Ba at 2.98 to 3.26 Å"}, "shortest_distances_of_other_pairs_Å": {"Ba–P": 3.6}, "lowest_mixture_of_other_formulas": [{"formula": "Ce2O(PO4)2", "space_group": "Cmce", "share_of_atoms": 0.542, "formation_energy_eV_per_atom": -3.044, "structure_is_by_analogy": true}, {"formula": "Ba2P2O7", "space_group": "Pnma", "share_of_atoms": 0.458, "formation_energy_eV_per_atom": -3.018, "structure_is_from": "the Materials Project"}], "energy_above_that_mixture_meV_per_atom": -44}, "notes_on_the_results": {"notes": ["Through its 12 O, Ba shares faces with 2 Ce, edges with 2 Ba, 2 Ce and 4 P, and corners with 4 Ba, 2 Ce and 4 P. Through its 8 O, Ce shares faces with 2 Ba, edges with 2 Ba and 2 P, and corners with 2 Ba and 4 P. Through its 4 O, P shares edges with 2 Ba and 1 Ce, and corners with 2 Ba and 2 Ce.", "The relaxed crystal is itself among the listed phases, one built by analogy with a form of BaThP₂O₈.", "No moments survive from a start with parallel spins.", "The band gap is direct, at Γ."]}, "run_times": {"relaxation_and_ground_state": ["The learned potential PET-MAD, first guess at the structure, which DFT may not use (24 atoms): 16 s on 4 vCPUs (Intel Xeon).", "r²SCAN single point (24 atoms, 30 k-points, spin-polarised): 35 s on 4 vCPUs (Intel Xeon).", "r²SCAN single point (24 atoms, 120 k-points): 15 s on 16 vCPUs (Intel Xeon).", "r²SCAN relaxation (24 atoms, 30 k-points, 6 steps): 14 s on 16 vCPUs (Intel Xeon).", "r²SCAN single point with band energies, 2 runs (24 atoms, 30 k-points): 11 s (bands at 23 k-points) and 19 s (bands at 77 k-points) on 16 vCPUs (Intel Xeon).", "Together these used 19 vCPU-minutes."]}}